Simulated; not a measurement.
{"formula": "Y2Ni8P", "space_group": "Amm2", "property": "orbital make-up of the electronic states", "method": {"name": "r²SCAN, with Löwdin's projections of the states", "program": "our DFT code", "known_error": "In our tests on 61 crystals, our DFT code and VASP agreed within 0.05 eV on a centre and 1 point on a share nine times in ten, but another choice of orbitals often changes a share by 10 to 60% of itself, and typically moves a centre by 0.1 eV, or by 0.3 for an early metal's d and 0.7 for a metal's p."}, "notes": ["Our DFT code projects the states on free atoms' orbitals, made orthogonal by Löwdin's method, and our own script averages over energy, so counts and shares are approximate.", "A shell's centre is the mean energy of the middle 80% of its filled states, over all its element's atoms, and its marks are the means around their 10% and 90% points. Its count includes its share of the bonds, so a formally empty shell has one too.", "Energies are from the Fermi level, and states are counted down to −12 eV, or −17 for Y 4d and P 3p. A shell may have gaps between its marks, so its centre is a mean and needn't be a level. Weight in a distant band can pull a mark far out, and the centre too.", "Densities of states are of both spins, and are converged to about 5%, except beside narrow peaks and in dips. Those at the Fermi level are averaged over about 0.1 eV, so beside a steep edge they take in its tail.", "The rest of the states lies in shells that aren't named, such as most elements' outer s, or in no orbital, as between the atoms. Most metals' empty p shells aren't projected on, so their neighbours' counts and shares take in part of that weight.", "The d shell of Y is wide enough to take in part of the neighbours' states, so its weight in the filled states and at the Fermi level can be too high."], "caution": "The crystal's structure or ground state is in some doubt; see the notes after the results.", "structure": {"cell": {"a": 3.861, "b": 16.03, "c": 4.817}, "sites": [["Y", "4d", 0, 0.12, 0], ["Ni", "2a", 0, 0, 0.5006], ["Ni", "2b", 0.5, 0, 0.8192], ["Ni", "4d", 0, 0.2071, 0.501], ["Ni", "4e", 0.5, 0.1166, 0.4988], ["Ni", "4e", 0.5, 0.2488, 0.7535], ["P", "2b", 0.5, 0, 0.2645]], "relaxed_in": "r²SCAN", "starting_structure": "a calculated one, made by putting other elements into a structure from the Materials Project or the Crystallography Open Database and relaxing it with the learned potential PET-OMat"}, "values": {"filled_shells": {"Y 4d": {"electrons_per_atom": 2.3, "centre_eV": -2.84, "lower_mark_eV": -5.8, "upper_mark_eV": -0.8}, "Ni 3d": {"electrons_per_atom": 8.9, "centre_eV": -2.02, "lower_mark_eV": -3.6, "upper_mark_eV": -0.7}, "P 3p": {"electrons_per_atom": 3.8, "centre_eV": -5.1, "lower_mark_eV": -6.7, "upper_mark_eV": -1.7}}, "states_at_the_fermi_level_per_eV_per_atom": 0.68, "mean_states_per_eV_per_atom_in_ranges_from_the_fermi_level": {"−1.5 to 0 eV": 1.73, "−0.3 to 0 eV": 0.76, "0 to 0.3 eV": 0.66, "0 to 1.5 eV": 0.54}, "shares_at_the_fermi_level_percent": {"Ni 3d": 75, "Y 4d": 9, "P 3p": 4, "the rest": 12}, "states_at_the_fermi_level_per_eV_per_atom_of_its_element": {"Y 4d": 0.32, "Ni 3d": 0.7, "P 3p": 0.33}}, "ground_state": {"method": "r²SCAN", "program": "our DFT code", "energy_above_hull_meV_per_atom": 16, "magnetic_order": "ferromagnetic", "kind_of_order_is_decided_in_this_method": false}, "notes_on_the_results": {"notes": ["Within 1.5 eV of the Fermi level the density of states, per eV and atom and averaged over about 0.1 eV, is highest (2.63) at −1.20 eV. Within 1.5 eV of the Fermi level it is lowest (0.41) at +1.15 eV.", "The remaining notes are on the crystal's structure and ground state.", "The magnetic order is undecided, since the lowest states are too close to rank with confidence. DFT often gives a metal weak moments that the real one lacks, so this one's may not be real."]}, "run_times": {"this_property": ["Our DFT code, r²SCAN single point with density of states (11 atoms, 576 k-points, 3,332-point k-mesh for the density of states, spin-polarised): 3.7 min on 16 vCPUs (AMD EPYC)."]}}